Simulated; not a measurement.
{"formula": "LaCo2As2", "space_group": "I4/mmm", "property": "phonon spectrum", "method": {"name": "harmonic phonons by finite displacements in r²SCAN", "program": "The DFT code for the forces and phonopy 4.13 for the interpolation, with our own scripts for the force constants and sums", "known_error": "In our tests on crystals that r²SCAN makes magnetic metals, the highest optical frequency at Γ, without any longitudinal shift, was typically 4% from the measured one and at worst 19% (12 crystals), but it gave a stable ferromagnet (hcp Co) a large imaginary mode in two programs."}, "notes": ["The force constants are from frozen waves at 10 distinct wavevectors, on a superlattice that is at least 11 Å across.", "The electrons are smeared by 0.15 eV, which weakens any anomaly that comes from the Fermi surface.", "The sums over the modes are given whether or not the crystal survives to each temperature, and leave out anharmonicity, thermal expansion, the electrons' part and the spins' part.", "The k-points can move a metal's low modes far: in our tests a denser mesh raised one by half in one metal, and made a large imaginary one real in another.", "The spectrum is that of this magnetic state, and weak moments that the real metal lacks could hide an instability.", "An instability that the Fermi surface causes between the calculated wavevectors could be missed, as could a weak one to a uniform strain.", "The Debye temperature is that of a Debye spectrum with the same mean frequency, and can lie far from the usual one, which rests on the sound waves.", "The dispersion's lines are in the reciprocal axes of the conventional cell, and run from Γ up to the wave that doubles the primitive cell. A point with * is interpolated, which is least sure for the lowest branches, and can make a real mode imaginary.", "Wavevectors q are in the reciprocal axes of the conventional cell.", "The remaining notes are on the crystal's structure and ground state.", "r²SCAN puts the magnetic metals Cr, Fe and Co too low in energy beside many of their compounds, so one that has been made can seem unstable, most of all where that element is among its competing phases.", "r²SCAN can give a metal moments that are too large, or that the real one lacks, and can choose the wrong order."], "caution": "The crystal's structure or ground state is in some doubt; see the notes after the results.", "values": {"has_imaginary_modes": false, "highest_frequency_cm-1": 272, "optical_frequencies_at_gamma_cm-1": [119, 119, 120, 120, 120, 163, 206, 214, 249, 249, 272, 272], "frequencies_at_zone_boundary_cm-1": {"q = (0, 0, 1)": [79, 79, 81, 90, 90, 93, 129, 129, 177, 191, 239, 248, 248, 272, 272], "q = (1/2, 0, 1/2)": [81, 92, 95, 97, 104, 113, 138, 168, 175, 223, 230, 245, 248, 259, 260], "q = (1/2, 1/2, 0)": [91, 95, 98, 106, 116, 116, 128, 200, 205, 228, 228, 235, 245, 246, 256]}, "dispersion_cm-1": {"(ζ, 0, 0)": {"ζ = 0": [0, 0, 0, 119, 119, 120, 120, 120, 163, 206, 214, 249, 249, 272, 272], "ζ = 1/4*": [57, 59, 98, 107, 110, 111, 121, 148, 165, 203, 221, 253, 257, 258, 268], "ζ = 1/2": [81, 89, 97, 97, 101, 114, 136, 169, 175, 225, 229, 244, 250, 260, 260], "ζ = 3/4*": [60, 74, 87, 97, 118, 120, 126, 153, 174, 189, 236, 251, 252, 262, 267], "ζ = 1": [79, 79, 81, 90, 90, 93, 129, 129, 177, 191, 239, 248, 248, 272, 272]}, "(ζ, ζ, 0)": {"ζ = 0": [0, 0, 0, 119, 119, 120, 120, 120, 163, 206, 214, 249, 249, 272, 272], "ζ = 1/8*": [42, 45, 72, 112, 118, 118, 121, 132, 162, 203, 217, 251, 256, 265, 269], "ζ = 1/4": [72, 79, 104, 111, 112, 118, 123, 161, 170, 203, 222, 250, 252, 261, 265], "ζ = 3/8*": [88, 90, 99, 109, 112, 113, 136, 189, 191, 216, 228, 235, 249, 252, 263], "ζ = 1/2": [91, 95, 98, 106, 116, 116, 128, 200, 205, 228, 228, 235, 245, 246, 256]}, "(0, 0, ζ)": {"ζ = 0": [0, 0, 0, 119, 119, 120, 120, 120, 163, 206, 214, 249, 249, 272, 272], "ζ = 1/4*": [24, 24, 28, 115, 115, 118, 123, 123, 165, 200, 222, 249, 249, 272, 272], "ζ = 1/2": [47, 47, 52, 108, 108, 110, 126, 126, 170, 194, 231, 249, 249, 272, 272], "ζ = 3/4*": [66, 66, 71, 98, 98, 100, 128, 128, 175, 191, 237, 248, 248, 272, 272], "ζ = 1": [79, 79, 81, 90, 90, 93, 129, 129, 177, 191, 239, 248, 248, 272, 272]}}, "density_of_states": {"bin_width_cm-1": 20, "percent_of_modes": [0, 0, 2, 5, 14, 19, 6, 3, 8, 5, 4, 9, 17, 8]}, "mean_frequency_cm-1": 167, "mean_frequency_by_element_cm-1": {"La": 106, "Co": 184, "As": 180}, "debye_temperature_of_the_mean_frequency_K": 320, "widest_gap_cm-1": 0, "zero_point_energy_meV_per_atom": 31.0, "vibrational_free_energy_meV_per_atom": {"50 K": 31, "100 K": 27, "200 K": 8, "298 K": -22, "600 K": -156, "1000 K": -393}, "vibrational_entropy_J_per_K_mol_atoms": {"50 K": 3.2, "100 K": 11.1, "200 K": 24.4, "298 K": 33.5, "600 K": 50.4, "1000 K": 63.0}, "isochoric_heat_capacity_J_per_K_mol_atoms": {"50 K": 7.2, "100 K": 15.8, "200 K": 21.8, "298 K": 23.5, "600 K": 24.6, "1000 K": 24.8}, "isochoric_specific_heat_at_298_K_J_per_g_K": 0.288, "mean_on_site_force_constant_N_per_m": {"La": 98, "Co": 134, "As": 163}, "rms_displacement_along_one_axis_at_298_K_Å": {"La": 0.077, "Co": 0.084, "As": 0.078}, "rms_displacement_along_one_axis_at_0_K_Å": {"La": 0.035, "Co": 0.043, "As": 0.039}, "rms_displacement_by_axis_at_298_K_Å": {"La": {"c": 0.084, "perpendicular to c": 0.073}, "Co": {"c": 0.1, "perpendicular to c": 0.075}, "As": {"c": 0.085, "perpendicular to c": 0.074}}}, "structure": {"cell": {"a": 4.075, "c": 10.39}, "sites": [["La", "2a", 0, 0, 0], ["Co", "4d", 0, 0.5, 0.25], ["As", "4e", 0, 0, 0.359]], "relaxed_in": "r²SCAN", "starting_structure": "a calculated one from the Materials Project"}, "ground_state": {"method": "r²SCAN", "program": "dft", "energy_above_hull_meV_per_atom": 59, "magnetic_order": "ferromagnetic"}, "notes_on_the_results": {"notes": ["The zone's boundary is listed only where a wave doubles the cell. The softest mode there has 52% of its kinetic energy on As and 48% on Co, and moves the atoms mostly perpendicular to c.", "The spectrum has no gap wider than 6 cm⁻¹.", "The forces are those of its calculated ferromagnetic order at 0 K.", "The remaining notes are on the crystal's structure and ground state.", "Learned potentials relaxed some other structures of this formula and put them higher, and DFT didn't calculate them, so one may still be lower."]}, "run_times": {"this_property": ["r²SCAN single point (5 atoms, 1,152 k-points, spin-polarised): 38 s on 4 vCPUs (AMD EPYC).", "r²SCAN single point, 35 runs (spin-polarised): from 34 s (5 atoms, 1,152 k-points) to 4.3 min (20 atoms, 288 k-points) on 16 vCPUs (AMD EPYC), summing to 82 min.", "phonopy, phonon spectrum and thermal properties from given force constants (5 atoms): 2 s on 4 vCPUs (AMD EPYC).", "phonopy, phonon density of states from given force constants (5 atoms): 2 s on 4 vCPUs (AMD EPYC).", "phonopy, phonon dispersion from given force constants (5 atoms): 2 s on 4 vCPUs (AMD EPYC).", "Together these used 22 vCPU-hours."]}}